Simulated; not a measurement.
{"formula": "BaAuZn2Ge", "space_group": "I4mm", "property": "electron–phonon coupling and superconductivity", "method": {"name": "Harmonic phonons and their coupling to the electrons by linear response in PBEsol, with spin–orbit coupling, and then the isotropic Eliashberg equations, with an assumed μ* of 0.13, the conventional value (arXiv:cond-mat/9604124), which we take at the phonons' root mean square energy", "program": "dft", "known_error": "In our tests on 11 heavy superconductors it gave 0.4 to 3.4 times the measured transition temperatures, and typically 0.8 times."}, "notes": ["The mesh of phonons stands for a supercell 13 Å wide. The electrons' smearing of 0.4 eV, with which the phonons were calculated, can hide a weak charge-density wave. For the sums over the Fermi surface, the phonons and their coupling were interpolated onto a much denser mesh.", "Our own script gets the gap at 0 K, which is Δ and not 2Δ, from the isotropic transition by Mitrović's fit, the coherence length from that gap, and the penetration depth from λ and the plasma energy, as means over directions for a crystal without defects.", "It's in PBEsol since we don't run r²SCAN's linear response with spin–orbit coupling."], "caution": "Some of these results are doubtful; see the notes after them.", "structure": {"cell": {"a": 4.441, "c": 11.172}, "sites": [["Ba", "2a", 0, 0, 0], ["Au", "2a", 0, 0, 0.375], ["Zn", "4b", 0, 0.5, 0.2447], ["Ge", "2a", 0, 0, 0.6216]], "relaxed_in": "r²SCAN", "starting_structure": "a calculated one from the Open Quantum Materials Database"}, "values": {"electron_phonon_coupling_lambda": 0.43, "lambda_by_the_element_that_moves": {"Ba": 0.09, "Au": 0.12, "Zn": 0.15, "Ge": 0.07}, "three_lowest_branches_share_of_lambda_percent": 42, "most_strongly_coupled_share_of_the_zone_that_gives_half_of_lambda_percent": 43, "superconducting_temperature_K": 0.28, "superconducting_temperature_at_other_mu_star_K": {"0.10": 0.59, "0.16": 0.11}, "superconducting_temperature_anisotropic_K": 0.3, "superconducting_temperature_by_mcmillans_formula_K": 0.33, "superconducting_temperature_by_allen_and_dynes_formula_K": 0.34, "superconducting_gap_meV": 0.042, "london_penetration_depth_nm": 48, "coherence_length_nm": 2500, "sommerfeld_coefficient_with_phonon_enhancement_mJ_per_K2_per_mol_of_formula_units": 6.2, "states_of_both_spins_at_fermi_level_per_eV_per_atom": 0.37, "plasma_energy_eV": 4.9, "root_mean_square_fermi_speed_1e6_m_per_s": 0.73, "coupling_weighted_logarithmic_mean_phonon_energy_meV": 9.6, "coupling_weighted_root_mean_square_phonon_energy_meV": 12, "lambda_times_mean_square_phonon_energy_meV2": 64, "phonon_energy_below_which_half_of_lambda_lies_meV": 9.7, "highest_phonon_energy_meV": 24}, "ground_state": {"method": "r²SCAN", "program": "dft", "energy_above_hull_meV_per_atom": 6, "magnetic_order": "none"}, "notes_on_the_results": {"notes": ["The values aren't for the structure given, but for the one to which it relaxes again in PBEsol without spin–orbit coupling, where its volume is 3.4% smaller and its cell's proportions change by 2%.", "The anisotropic transition temperature is from equations that let the gap vary over the Fermi surface, and follow the density of states away from the Fermi level. At a quarter of that temperature, the middle 90% of the states at the Fermi level have gaps of 0.036 to 0.053 meV, a spread of 37% of their mean. With a transition under 1 K, that spread is unsure, and isn't among the values.", "With an eighth of the points on the mesh for the Fermi surface, λ comes out within 1%, and the transition within 0.1 K. The full mesh's density of states is within 3% of the converged one. The phonons' own mesh wasn't refined. At q = (0.5, 0, 0.5) in the reciprocal axes of the cell that is given, where a distortion would double the primitive cell, the phonons are merely interpolated, so an instability there could be missed."]}, "run_times": {"this_property": ["PBEsol single point, 2 runs (5 atoms): 3 s (75 k-points) and 7 s (864 k-points) on 4 vCPUs.", "PBEsol relaxation (5 atoms, 400 k-points, 6 steps): 9 s on 4 vCPUs (Intel Xeon 6975P-C).", "PBEsol+SOC DFPT electron–phonon coupling with its ground state, Boltzmann resistivity and Eliashberg equations (5 atoms, 432 k-points, 16-point q-mesh, 8,192-point fine k- and q-mesh): 3.4 h on 60 vCPUs (Intel Xeon).", "Together these used 203 vCPU-hours."]}}